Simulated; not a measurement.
{"formula": "CaZnTeO5", "space_group": "C2/c", "property": "band gap", "method": {"name": "HSE06, without phonons or spin–orbit coupling, but for the values that name the coupling", "program": "dft", "known_error": "In our tests on 31 oxides and halides of Zn, Cd, Ga, In, Ge, Sn or Sb, HSE06's gap was nearly always narrower than the measured one, by 0.55 eV on average."}, "notes": ["The change that spin–orbit coupling makes to the gap is from HSE06 made self-consistent with it."], "structure": {"cell": {"a": 6.67, "b": 9.223, "c": 7.409, "beta": 114.56}, "sites": [["Ca", "4e", 0, 0.3312, 0.25], ["Zn", "4e", 0, 0.6903, 0.25], ["Te", "4a", 0, 0, 0], ["O", "4e", 0, 0.0707, 0.25], ["O", "8f", 0.0972, 0.1944, 0.5866], ["O", "8f", 0.1986, 0.4544, 0.9193]], "relaxed_in": "r²SCAN", "starting_structure": "a calculated one from the Alexandria database"}, "values": {"band_gap_eV": 3.82, "gap_type": "direct", "valence_top_at": "Γ", "conduction_bottom_at": "Γ", "least_direct_gap_eV": 3.82, "band_gap_with_spin_orbit_eV": 3.82, "least_direct_gap_with_spin_orbit_eV": 3.82}, "ground_state": {"method": "r²SCAN", "program": "dft", "energy_above_hull_meV_per_atom": 22, "band_gap_eV": 2.65, "band_gap_with_spin_orbit_eV": 2.65, "magnetic_order": "none"}, "run_times": {"this_property": ["HSE06 single point with band energies (16 atoms, 48 k-points, bands at 5 k-points): 36 s on 16 vCPUs (AMD EPYC).", "HSE06 single point (16 atoms, 3×3×3 k-mesh): 13 s on 16 vCPUs (AMD EPYC).", "HSE06+SOC single point (16 atoms, 3×3×3 k-mesh): 61 s on 16 vCPUs (AMD EPYC).", "Together these used 29 vCPU-minutes."]}}